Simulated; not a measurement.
{"formula": "BaCoGe3", "space_group": "I4mm", "property": "magnetic moments under pressure", "method": {"name": "r²SCAN, from cells of slightly less and more volume with the shape and atoms relaxed, at 0 K", "program": "dft", "known_error": "In our tests of r²SCAN on three strongly magnetic metals, the net moment's fall with pressure was within 12% of the measured one in two of them, but three times too small in YFe₂, and in 29 crystals whose d ln m/d ln V was 1 or more, another meta-GGA found no magnetic order in half, and typically differed by a factor of two in the rest."}, "notes": ["The remaining notes are on the crystal's structure and ground state.", "r²SCAN puts the magnetic metals Cr, Fe and Co too low in energy beside many of their compounds, so one that has been made can seem unstable, most of all where that element is among its competing phases."], "caution": "Some of these results are doubtful; see the notes after them.", "values": {"log_moment_slope_with_log_volume": null, "hydrostatic_bulk_modulus_GPa": null}, "structure": {"cell": {"a": 4.467, "c": 10.113}, "sites": [["Ba", "2a", 0, 0, 0], ["Co", "2a", 0, 0, 0.3476], ["Ge", "2a", 0, 0, 0.5874], ["Ge", "4b", 0, 0.5, 0.2518]], "relaxed_in": "r²SCAN", "starting_structure": "a calculated one from the Open Quantum Materials Database"}, "ground_state": {"method": "r²SCAN", "program": "dft", "energy_above_hull_meV_per_atom": 120, "magnetic_order": "antiferromagnetic"}, "notes_on_the_results": {"notes": ["Under pressure the stress doesn't follow the strain smoothly, as happens near a transition, so the numbers that follow may be far off, and don't count as results. With 2% less and more volume (steps of 0.02 in ln V), and the shape and atoms relaxed, in the same magnetic order, the pressure changes by +1.36 and −0.60 GPa, which is a bulk modulus of 48.8 GPa. Each 1% of volume changes a by 0.31% and c by 0.39%. The integral of the spin density's size, which is 0.21 μB per atom, changes by −25.64% when squeezed and by +35.37% when stretched, but some spins turn over, so no slope is given.", "Its elastic constants didn't settle whether the structure is mechanically stable, and these results are for it with its symmetry kept.", "The remaining notes are on the crystal's structure and ground state.", "Only some starts reach its moments, and DFT often gives such a metal moments that the real one lacks, so this one's may not be real."]}, "run_times": {"this_property": ["r²SCAN relaxation in a fixed cell, 10 runs (10 atoms, 432 k-points, spin-polarised): from 18 s (1 step) to 2.2 min (6 steps) on 16 vCPUs, summing to 13 min."]}}